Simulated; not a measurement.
{"formula": "Ba6Bi3As", "space_group": "P2_1/c", "property": "relaxed structure and formation energy", "method": {"name": "r²SCAN+rVV10", "program": "dft"}, "notes": ["A learned potential took the relaxation's first steps, and DFT finished it. No distortion of lower symmetry was looked for, except any that an order of spins or orbitals brings, so the crystal may be unstable against one.", "The values with spin–orbit coupling rest on a further run, with no atom moved. All the others leave it out.", "The hull is built from a list of measured and predicted phases of these elements, in the same method. Most of those were relaxed by a learned potential and then loosely by DFT, which in a few left the potential's cell as it was.", "Without spin–orbit coupling, which lowers free atoms of Tl, Pb, Bi and Po, the cohesive energy is too high.", "A label such as Ba1 counts that element's sites, in the structure's order.", "The formation energy is relative to bcc Ba, rhombohedral Bi and grey As.", "Our list of phases has no other structure of this formula, so none was compared.", "Its two gaps alone don't show whether spin–orbit coupling has inverted the bands.", "Without spin–orbit coupling, the gap in r²SCAN+rVV10 of a compound of Pb, Bi or Po can be far wider than the real one, as it is in PbTe and Bi₂Te₃.", "With spin–orbit coupling a gap in r²SCAN+rVV10 is usually too narrow, unless the bands are inverted, so it needn't be nearer the real one than the gap without."], "structure": {"cell": {"a": 8.513, "b": 9.192, "c": 14.72, "beta": 125.18}, "sites": [["Ba", "4e", 0.1255, 0.1798, 0.4328], ["Ba", "4e", 0.2545, 0.6956, 0.4286], ["Ba", "4e", 0.4047, 0.0732, 0.2588], ["Bi", "2a", 0, 0, 0], ["Bi", "4e", 0.2207, 0.0816, 0.749], ["As", "2d", 0.5, 0, 0.5]], "relaxed_in": "r²SCAN+rVV10", "before_relaxation": {"source": "a calculated one from the Alexandria database", "space_group": "P2_1/c", "cell": {"a": 8.578, "b": 9.279, "c": 14.883, "beta": 124.59}, "sites": [["Ba", "4e", 0.1262, 0.1783, 0.4341], ["Ba", "4e", 0.2515, 0.6967, 0.4261], ["Ba", "4e", 0.4028, 0.0713, 0.2585], ["Bi", "2a", 0, 0, 0], ["Bi", "4e", 0.2176, 0.0825, 0.7472], ["As", "2d", 0.5, 0, 0.5]]}}, "values": {"formation_energy_eV_per_atom": -1.163, "energy_above_hull_meV_per_atom": 62, "cohesive_energy_eV_per_atom": 3.57, "band_gap_eV": 0.8, "gap_is_direct": true, "least_direct_gap_eV": 0.8, "density_g_per_cm3": 5.38, "volume_Å3_per_atom": 47.07, "magnetic_order": "none", "formation_energy_with_spin_orbit_eV_per_atom": -1.157, "band_gap_with_spin_orbit_eV": 0.54, "least_direct_gap_with_spin_orbit_eV": 0.55, "dimensions_of_bonding": 3, "is_polar": false, "nearest_neighbours_Å": {"Ba–As": 3.2, "Ba–Bi": 3.41}, "neighbours": {"Ba1": "1 As at 3.20 Å, 4 Bi at 3.46 to 4.33 Å and 1 Ba at 4.35 Å", "Ba2": "1 As at 3.28 Å, 4 Bi (3 at 3.41 to 3.90 and 1 at 4.38 Å) and 2 Ba at 4.33 and 4.35 Å", "Ba3": "1 As at 3.22 Å and 3 Bi (1 at 3.42, 1 at 3.50 and 1 at 3.55 Å) [BaAsBi₃, with angles of 90 to 139°]", "Bi1": "6 Ba (2 at 3.41, 2 at 3.42 and 2 at 3.46 Å) [octahedron, angles 83 to 97°]", "Bi2": "8 Ba at 3.50 to 4.38 Å", "As": "6 Ba (2 at 3.20, 2 at 3.22 and 2 at 3.28 Å) [AsBa₆ octahedron, angles 83 to 97°]"}, "lowest_mixture_of_other_formulas": [{"formula": "Ba3Bi2", "space_group": "I-42d", "share_of_atoms": 0.5, "formation_energy_eV_per_atom": -1.177, "structure_is_by_analogy": true}, {"formula": "Ba3BiAs", "space_group": "Pnma", "share_of_atoms": 0.5, "formation_energy_eV_per_atom": -1.274, "structure_is_from": "our own calculations"}], "energy_above_that_mixture_meV_per_atom": 62}, "notes_on_the_results": {"notes": ["The relaxed crystal is itself among the listed phases, one from Alexandria.", "No moments survive from a start with parallel spins.", "The band gap is direct, at Γ."], "on_the_method": {"known_error": "On compounds with a large volume per atom in our tests, it missed measured formation enthalpies by 0.06 eV per atom and volumes by 1.7% on average. Its competing phases and elements may have used any of our builds. Put on one zero, their energies agreed within 0.13 meV per atom in nine of ten, but about one magnetic run in fifty ended in another state."}}, "run_times": {"relaxation_and_ground_state": ["The learned potential PET-MAD, first guess at the structure, which DFT may not use (20 atoms): 16 s on 4 vCPUs (AMD EPYC).", "r²SCAN+rVV10 single point, 2 runs (20 atoms): 9 s (18 k-points) and 12 s (12 k-points, spin-polarised) on 16 vCPUs (AMD EPYC).", "r²SCAN+rVV10 relaxation, 2 runs (20 atoms): 20 s (48 k-points, 2 steps) and 29 s (24 k-points, 6 steps) on 16 vCPUs (AMD EPYC).", "r²SCAN+rVV10 single point with band energies, 2 runs (20 atoms, 24 k-points): 20 s (bands at 21 k-points) and 40 s (bands at 78 k-points) on 16 vCPUs (AMD EPYC).", "r²SCAN+rVV10+SOC single point with band energies, 2 runs (20 atoms, 18 k-points): 36 s (bands at 12 k-points) and 45 s (with a search for the band edges over many further k-points) on 16 vCPUs (AMD EPYC).", "Together these used 57 vCPU-minutes."]}}